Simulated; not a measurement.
{"molecule": "W(CO)(N2)", "what": "How carbonyl(dinitrogen)tungsten ionises, takes up an electron and breaks into ions, in the gas", "formula": "CN2OW", "ligands": {"CO": "carbonyl", "N2": "dinitrogen"}, "about": "Each species is calculated as one molecule in vacuum, in its lowest form found. Molecules are chosen to fill series, and some have never been made.", "series": ["The ions of M(CO)(N2), in the gas", "The ions of W(CO)L (L neutral), in the gas", "The ions of W(CO)ₙ(N2), in the gas", "Ions by the loss of CO from M(CO)(N2), in the gas", "Ions by the loss of CO from W(CO)L (L neutral), in the gas", "Ions by the loss of CO from W(CO)ₙ(N2), in the gas", "Ions by the loss of N2 from M(CO)(N2), in the gas", "Ions by the loss of L from W(CO)L (L neutral), in the gas", "Ions by the loss of N2 from W(CO)ₙ(N2), in the gas"], "method": {"program": "PySCF 2.15.1, with density fitting. Our own code converges most of its orbitals, by direct minimisation, moves the atoms, and does some of its sums in a faster order.", "structures": "Relaxed in ωB97X-D3(BJ) and def2-TZVP (def2-SVP on C and H past 12 atoms), with core potentials beyond Kr, and with diffuse s and p functions for an anion. Differences of its forces gave the harmonic vibrations. Hirshfeld's charges and spins rest on spherical, spin-restricted Hartree–Fock atoms in their ground configurations, with fractional fillings.", "search": "A neutral's shapes, conformers and spins were searched with the learned potential OrbMol-v2, and then with DFT. Each ion was relaxed in its likely spins, first in def2-SVP, from the neutral's structure, from forms that the potential proposed and, with up to 8 atoms, from stretched and bent ones. It's the lowest form that any start reached, even if its bonds changed. Other isomers weren't searched for, and may lie lower.", "energies": "Differences of single points on those structures, with all electrons and scalar relativity (X2C), in x2c-TZVPPall with diffuse s, p and d functions (on H, x2c-TZVPall with a diffuse s). Each electronic state is the lowest found in ωB97X-D3(BJ), and the other methods start from it. Open shells are unrestricted, and so is a singlet where that was found to lower it. The main method is ωB97M-V, whose VV10 term is added after convergence, and B2GP-PLYP is a double hybrid. Each species has the spin that is lowest in ωB97M-V, unless all three other functionals put another lower. PBE0, and r²SCAN more so, tend to spread a hole or an extra electron too widely, which makes such ions too stable. An anion counts only if it holds its electron, in ωB97M-V and at its own structure, since the energy of one that doesn't depends on the basis.", "CCSD(T)": "On BHandHLYP's determinant of the same state, in x2c-QZVPPall with diffuse s to f functions (on H, x2c-TZVPPall with diffuse s and p). The empty orbitals are cut to the natural ones with fillings over about 10⁻⁴, and MP2 adds the rest. The valence is correlated, with the outer core of groups 1 to 12 and the filled d shell of groups 13 and 14. It isn't extrapolated to a complete basis.", "shared_terms": "Every method's value includes the same spin–orbit shift, from two-component X2C with Boettger's screening, in a split-valence basis, with 30% exact and 70% non-collinear Slater exchange, whose spin part is scaled where a transition metal's spin would otherwise change. In tests that scaling itself lowered a state by up to 0.14 eV (2% of an ionisation energy), and which states had it isn't recorded. The shift can also miss much of a degenerate level's lowering, which matters most in small radicals of heavy metals. Adiabatic values and thresholds are for 0 K, with the same unscaled zero-point energies. Vertical ones have none. An affinity is positive where the anion lies below the neutral.", "neutrals_whose_search_was_refined_in_PBE0-D3(BJ)_in_dft": ["CO", "N2"]}, "checks_against_measurements": ["On 24 measured vertical ionisation energies of transition metals' compounds (d⁰ and d¹⁰ halides and oxides, metallocenes and two carbonyls), ωB97M-V is off by a mean of 0.22 eV (2.3%), which passes the limit of 5% that was set beforehand, as do its trends. It had no case like this one, so this counts as unchecked.", "On 23 measured adiabatic ionisation energies of transition metals' compounds (small oxides, carbonyls, Cp compounds and three monofluorides), ωB97M-V is off by a mean of 0.22 eV (2.9%), which passes the limit of 5% that was set beforehand, as do its trends. It had no case like this one, so this counts as unchecked.", "On 36 measured adiabatic electron affinities of transition metals' compounds (mostly oxides and carbonyls, with only two halides), ωB97M-V is off by a mean of 0.20 eV (9.8%), which passes the limit of 12% that was set beforehand, as do its trends. It had no case like this one, so this counts as unchecked.", "On 14 measured vertical detachment energies (two thirds of them of metal halides' closed-shell anions), ωB97M-V is off by a mean of 0.13 eV (2.7%), but that is too few to judge. It gave no value for 1 more. Its mean signed error is -2.0%, and its largest is 0.22 eV. Its differences between related molecules are 17% off, and 5 of the 5 that are clearly not zero have the right sign. The other methods' mean errors are PBE0-D3(BJ) 11.1% on 14, r²SCAN-D4 15.0% on 14, B2GP-PLYP-D3(BJ) 5.4% on 14, CCSD(T) 1.2% on 14.", "On 16 measured thresholds of dissociative ionisation (of halomethanes, three hydrides and three carbonyls), ωB97M-V is off by a mean of 0.25 eV (2.1%), which passes the limit of 3% that was set beforehand, as do its trends. It had no case like this one, so this counts as unchecked.", "Vertical affinities and the other thresholds have no check of their own."], "check_of_the_search": "120 of these molecules, of up to 25 atoms, were drawn at random and calculated again from other starts, with twice the search. Of 63 main-group ones, 59 kept their ionisation energies and adiabatic affinity within 0.05 eV (about 0.5% of an ionisation energy), and in 1 a value changed by over 0.2 eV or only one search found the ion. Of 57 with a transition metal, 54 kept their ionisation energies and adiabatic affinity within 0.05 eV (about 0.5% of an ionisation energy), and in none a value changed by over 0.2 eV or only one search found the ion.", "check_in_a_second_code": "Psi4 1.11 repeated ωB97M-V's single points for 56 small molecules drawn at random, from its own first guess and with no search for the electronic state. Of 99 adiabatic ionisation energies and affinities, 88 agree within 0.02 eV (about 0.2% of an ionisation energy, or 1% of an affinity), and 9 differ by over 0.1 eV. In 8 of those Psi4's total energies are the higher, as they would be if it stopped in a higher state. The median difference is 0.3 meV. ", "doubts": ["Some of these results are doubtful; see the notes after them."], "ionisation": {"vertical_ionisation_energy": {"eV": {"ωB97M-V": 6.54, "PBE0-D3(BJ)": 6.93, "r²SCAN-D4": 7.11, "B2GP-PLYP-D3(BJ)": 6.63, "CCSD(T)": 6.64}, "agreement": "They agree on its sign, and span 0.57 eV (9% of ωB97M-V's).", "of_which_eV": {"spin–orbit": 0.02}}, "adiabatic_ionisation_energy": {"eV": {"ωB97M-V": 6.35, "PBE0-D3(BJ)": 6.82, "r²SCAN-D4": 7.07, "B2GP-PLYP-D3(BJ)": 6.49, "CCSD(T)": 6.47}, "agreement": "They agree on its sign, and span 0.72 eV (11% of ωB97M-V's).", "of_which_eV": {"zero-point": 0.0, "spin–orbit": 0.04}}, "the_ion's_relaxation_from_the_neutral's_structure_in_ωB97M-V_eV": -0.21, "the_orbital_that_is_emptied_in_ωB97M-V": {"percent_on": {"W 5d": 61, "C 2p": 16, "O 2p": 14, "N 2p": 8}, "rms_radius_Å": 1.9, "without_that_electron_it_is_a": "sextet"}}, "attachment": {"vertical_electron_affinity": {"eV": {"ωB97M-V": 1.08, "PBE0-D3(BJ)": 1.14, "r²SCAN-D4": 1.32, "B2GP-PLYP-D3(BJ)": 0.93, "CCSD(T)": 1.05}, "agreement": "They agree on its sign, and span 0.39 eV (36% of ωB97M-V's)."}, "adiabatic_electron_affinity": {"eV": {"ωB97M-V": 1.49, "PBE0-D3(BJ)": 1.55, "r²SCAN-D4": 1.66, "B2GP-PLYP-D3(BJ)": 1.99, "CCSD(T)": 1.83}, "agreement": "They agree on its sign, and span 0.50 eV (34% of ωB97M-V's).", "of_which_eV": {"zero-point": 0.0, "spin–orbit": 0.13}}, "anion's_vertical_detachment_energy": {"eV": {"ωB97M-V": 1.49, "PBE0-D3(BJ)": 1.51, "r²SCAN-D4": 1.55, "B2GP-PLYP-D3(BJ)": 1.59, "CCSD(T)": 1.72}, "agreement": "They agree on its sign, and span 0.23 eV (15% of ωB97M-V's).", "of_which_eV": {"spin–orbit": -0.02}}, "the_ion's_relaxation_from_the_neutral's_structure_in_ωB97M-V_eV": -0.28, "the_extra_electron's_orbital_in_the_relaxed_anion_in_ωB97M-V": {"percent_on": {"W 6s": 63, "W 5d": 10, "beyond the free atoms' filled and partly filled shells": 20}, "rms_radius_Å": 2.1, "without_that_electron_it_is_a": "triplet"}}, "breaking": {"a_threshold_is": "The least energy that an electron has to bring, for two parts at rest in their lowest forms. An ion can appear later than that, since no barrier or rate of breaking is calculated, and attachment happens only at the molecule's resonances, which aren't calculated either. A negative threshold means that the step gives out energy. To break a bond into neutrals or an ion pair, an electron usually has to excite the molecule first, which can take several eV more than the energy given. Only the breaks that are listed were calculated, and another, such as one within a ligand or the loss of H2 or HX, may need less.", "breaks": [{"parts": [{"species": "W(N2)", "name": "(dinitrogen)tungsten", "spins": {"W(N2)": "quintet", "W(N2)⁺": "sextet", "W(N2)⁻": "quartet"}, "in_ωB97M-V_eV": {"adiabatic ionisation energy": 7.1, "adiabatic electron affinity": 0.78}}, {"species": "CO", "name": "carbon monoxide", "spins": {"CO": "singlet", "CO⁺": "doublet"}, "in_ωB97M-V_eV": {"adiabatic ionisation energy": 14.21}, "notes": ["No form of CO⁻ was found that holds its electron and lies less than 1 eV above CO, in ωB97X-D3(BJ) and without zero-point energy."]}], "thresholds": [{"bond dissociation energy at 0 K": "W(CO)(N2) → W(N2) + CO", "eV": {"ωB97M-V": 0.95, "PBE0-D3(BJ)": 1.82, "r²SCAN-D4": 2.1, "B2GP-PLYP-D3(BJ)": 1.38, "CCSD(T)": 1.19}, "agreement": "They agree on its sign, and span 1.15 eV (121% of ωB97M-V's).", "of_which_eV": {"zero-point": -0.08, "spin–orbit": -0.37}}, {"dissociative ionisation": "e⁻ + W(CO)(N2) → W(N2)⁺ + CO + 2 e⁻", "eV": {"ωB97M-V": 8.05, "PBE0-D3(BJ)": 8.72, "r²SCAN-D4": 9.0, "B2GP-PLYP-D3(BJ)": 8.37, "CCSD(T)": 8.21}, "agreement": "They agree on its sign, and span 0.95 eV (12% of ωB97M-V's).", "of_which_eV": {"zero-point": -0.07, "spin–orbit": 0.02}, "dissociation_energy_of_W(CO)(N2)⁺_into_these_in_ωB97M-V_eV": 1.7}, {"dissociative ionisation": "e⁻ + W(CO)(N2) → W(N2) + CO⁺ + 2 e⁻", "eV": {"ωB97M-V": 15.17, "PBE0-D3(BJ)": 15.79, "r²SCAN-D4": 15.93, "B2GP-PLYP-D3(BJ)": 15.41, "CCSD(T)": 15.19}, "agreement": "They agree on its sign, and span 0.76 eV (5% of ωB97M-V's).", "of_which_eV": {"zero-point": -0.08, "spin–orbit": -0.37}, "dissociation_energy_of_W(CO)(N2)⁺_into_these_in_ωB97M-V_eV": 8.82}, {"dissociative attachment": "e⁻ + W(CO)(N2) → W(N2)⁻ + CO", "eV": {"ωB97M-V": 0.18, "PBE0-D3(BJ)": 0.7, "r²SCAN-D4": 0.8, "B2GP-PLYP-D3(BJ)": 0.57, "CCSD(T)": 0.14}, "agreement": "They agree on its sign, and span 0.66 eV (367% of ωB97M-V's).", "of_which_eV": {"zero-point": -0.09, "spin–orbit": -0.28}, "dissociation_energy_of_W(CO)(N2)⁻_into_these_in_ωB97M-V_eV": 1.67}, {"ion pair": "e⁻ + W(CO)(N2) → W(N2)⁻ + CO⁺ + e⁻", "eV": {"ωB97M-V": 14.39, "PBE0-D3(BJ)": 14.68, "r²SCAN-D4": 14.63, "B2GP-PLYP-D3(BJ)": 14.6, "CCSD(T)": 14.13}, "agreement": "They agree on its sign, and span 0.55 eV (4% of ωB97M-V's).", "of_which_eV": {"zero-point": -0.09, "spin–orbit": -0.28}}]}, {"parts": [{"species": "W(CO)", "name": "carbonyltungsten", "spins": {"W(CO)": "quintet"}, "notes": ["Its ions weren't calculated here."]}, {"species": "N2", "name": "nitrogen", "spins": {"N2": "singlet", "N2⁺": "doublet"}, "in_ωB97M-V_eV": {"adiabatic ionisation energy": 15.95}, "notes": ["No form of N2⁻ was found that holds its electron and lies less than 1 eV above N2, in ωB97X-D3(BJ) and without zero-point energy."]}], "thresholds": [{"bond dissociation energy at 0 K": "W(CO)(N2) → W(CO) + N2", "eV": {"ωB97M-V": 0.72, "PBE0-D3(BJ)": 1.0, "r²SCAN-D4": 1.16, "B2GP-PLYP-D3(BJ)": 0.85, "CCSD(T)": 0.73}, "agreement": "They agree on its sign, and span 0.44 eV (61% of ωB97M-V's).", "of_which_eV": {"zero-point": -0.06, "spin–orbit": -0.07}}, {"dissociative ionisation": "e⁻ + W(CO)(N2) → W(CO) + N2⁺ + 2 e⁻", "eV": {"ωB97M-V": 16.68, "PBE0-D3(BJ)": 16.73, "r²SCAN-D4": 16.72, "B2GP-PLYP-D3(BJ)": 16.42, "CCSD(T)": 16.28}, "agreement": "They agree on its sign, and span 0.45 eV (3% of ωB97M-V's).", "of_which_eV": {"zero-point": -0.07, "spin–orbit": -0.07}, "dissociation_energy_of_W(CO)(N2)⁺_into_these_in_ωB97M-V_eV": 10.33}]}], "notes": ["Some or all of the channels that give an ion of W(CO) are missing here, and they may need much less than those given."]}, "structures": [{"species": "W(CO)(N2)", "spin": "quintet", "⟨S²⟩_in_ωB97M-V": 6.07, "spins_relaxed": ["singlet", "triplet", "quintet"], "electronic_energies_of_other_low_spins_over_this_one_eV": {"triplet": {"ωB97M-V": 0.1, "PBE0-D3(BJ)": 0.09, "r²SCAN-D4": 0.06, "B2GP-PLYP-D3(BJ)": -0.25}, "singlet": {"ωB97M-V": 0.38, "PBE0-D3(BJ)": 0.47, "r²SCAN-D4": 0.4, "B2GP-PLYP-D3(BJ)": 0.04, "note": "This is a mixture of spins (⟨S²⟩ is 1.02 in ωB97M-V), so the pure singlet's gap may differ much."}}, "starts_relaxed": {"by the learned potential": 54, "by DFT": 16}, "in_ωB97X-D3(BJ)": {"parts": [{"part": "W", "count": 1, "Hirshfeld_charge_e": 0.12, "Hirshfeld_spin": 3.73}, {"part": "CO", "count": 1, "distances_Å": {"W–C": 2.007}, "Hirshfeld_charge_e": -0.15, "Hirshfeld_spin": 0.05}, {"part": "N2", "count": 1, "distances_Å": {"W–N": 2.116}, "Hirshfeld_charge_e": 0.03, "Hirshfeld_spin": 0.23}], "angles_degrees": {"C–W–N": [180]}, "zero_point_energy_eV": 0.415, "harmonic_wavenumbers_cm⁻¹": "44 50 279 295 307 416 443 538 2009 2317", "atoms_Å": "W 0.000 0.000 0.000; C -1.696 0.397 0.998; O -2.671 0.625 1.571; N 1.786 -0.421 -1.054; N 2.715 -0.642 -1.605"}}, {"species": "W(CO)(N2)⁺", "spin": "sextet", "⟨S²⟩_in_ωB97M-V": 8.76, "spins_relaxed": ["doublet", "quartet", "sextet"], "electronic_energies_of_other_low_spins_over_this_one_eV": {"quartet": {"ωB97M-V": 0.47, "PBE0-D3(BJ)": 0.36, "r²SCAN-D4": 0.28, "B2GP-PLYP-D3(BJ)": 0.37}}, "starts_relaxed": {"by the learned potential": 32, "by DFT": 13}, "in_ωB97X-D3(BJ)": {"parts": [{"part": "W", "count": 1, "Hirshfeld_charge_e": 0.54, "Hirshfeld_spin": 4.53}, {"part": "CO", "count": 1, "distances_Å": {"W–C": 2.13}, "Hirshfeld_charge_e": 0.21, "Hirshfeld_spin": 0.32}, {"part": "N2", "count": 1, "distances_Å": {"W–N": 2.214}, "Hirshfeld_charge_e": 0.24, "Hirshfeld_spin": 0.15}], "angles_degrees": {"C–W–N": [180]}, "zero_point_energy_eV": 0.413, "harmonic_wavenumbers_cm⁻¹": "49 52 248 250 257 344 369 371 2258 2468", "atoms_Å": "W 0.000 0.000 0.000; C -1.786 0.410 1.086; O -2.726 0.627 1.658; N 1.857 -0.424 -1.128; N 2.772 -0.634 -1.684"}}, {"species": "W(CO)(N2)⁻", "spin": "doublet", "⟨S²⟩_in_ωB97M-V": 1.15, "spins_relaxed": ["doublet", "quartet", "sextet"], "electronic_energies_of_other_low_spins_over_this_one_eV": {"quartet": {"ωB97M-V": 0.24, "PBE0-D3(BJ)": 0.27, "r²SCAN-D4": 0.25, "B2GP-PLYP-D3(BJ)": 0.72}}, "starts_relaxed": {"by the learned potential": 42, "by DFT": 16}, "in_ωB97X-D3(BJ)": {"parts": [{"part": "W", "count": 1, "Hirshfeld_charge_e": -0.3, "Hirshfeld_spin": 0.66}, {"part": "CO", "count": 1, "distances_Å": {"W–C": 1.867}, "Hirshfeld_charge_e": -0.45, "Hirshfeld_spin": -0.03}, {"part": "N2", "count": 1, "distances_Å": {"W–N": 1.937}, "Hirshfeld_charge_e": -0.25, "Hirshfeld_spin": 0.36}], "angles_degrees": {"C–W–N": [85]}, "zero_point_energy_eV": 0.416, "harmonic_wavenumbers_cm⁻¹": "90 354 417 426 457 554 591 1817 2004", "atoms_Å": "W 0.000 0.000 0.000; C -1.364 -1.166 0.516; O -2.218 -1.926 0.837; N 0.968 -1.605 -0.488; N 1.551 -2.529 -0.780"}}], "notes_on_the_results": {"doubts": ["ωB97M-V is 0.40 eV from CCSD(T) for e⁻ + W(CO)(N2) → W(CO) + N2⁺ + 2 e⁻, so the main value is unsure.", "The spin–orbit shift, which is only rough for a transition metal's ions, is 0.37 eV for e⁻ + W(CO)(N2) → W(N2) + CO⁺ + 2 e⁻ (and over 0.3 eV for 1 more threshold).", "The methods disagree on the spin of W(CO)(N2): the triplet is lower in B2GP-PLYP-D3(BJ), by up to 0.25 eV. The relaxed W(CO)(N2) is taken as the quintet in every method.", "In ωB97M-V, W(CO)(N2)⁻ is a mixture of spins (⟨S²⟩ is 1.15, against 0.75 for a pure doublet), and no energy is corrected for that.", "The methods disagree on the spin of W(N2): the septet is lower in PBE0-D3(BJ) and r²SCAN-D4, by up to 0.16 eV. The relaxed W(N2) is taken as the quintet in every method.", "The sextet of W(N2)⁻ lies too close to its quartet to be sure of its spin.", "In ωB97M-V, W(N2)⁻ is a mixture of spins (⟨S²⟩ is 4.23, against 3.75 for a pure quartet), and no energy is corrected for that.", "The triplet of W(CO) lies too close to its quintet to be sure of its spin.", "In ωB97M-V, W(CO)(N2)⁻ at the neutral's structure is a mixture of spins (⟨S²⟩ is 4.34, against 3.75 for a pure quartet), and no energy is corrected for that.", "In PBE0-D3(BJ) and r²SCAN-D4, W(CO)(N2)⁻ at the neutral's structure slid away from the electronic state that it started in.", "The run of W(CO)(N2)⁻ at the neutral's structure with spin–orbit coupling didn't converge in its own spin, so its values lack that shift.", "The lowest state of W(CO)(N2)⁻ at the neutral's structure differs from the neutral's by more than one electron's orbital, so a spectrum's first strong band may be another's.", "In B2GP-PLYP-D3(BJ) the adiabatic affinity is above the vertical detachment energy, by up to 0.25 eV in electronic energy, which a method's own lowest structures and states couldn't give. These are single points on ωB97X-D3(BJ)'s, so at least one of the two values is poor there."]}, "run_times": ["search over shapes, conformers and spins, with the learned potential OrbMol-v2, 3 runs (3 to 5 atoms): 16 to 23 s each on 4 vCPUs (AMD EPYC).", "ωB97X-D3(BJ) relaxations of a neutral species, with its vibrations, and its single points in four functionals and with spin–orbit coupling, and its ions at that structure, its Hartree–Fock orbitals and its dipole in small fields, in PySCF, 4 runs (2 to 5 atoms): 21 to 2,357 s each on 4 vCPUs (AMD EPYC).", "CCSD(T) in a quadruple-zeta basis, in PySCF, 6 runs (5 atoms): 347 to 1,240 s each on 16 vCPUs (AMD EPYC, Intel Xeon).", "search over the ions' shapes, conformers and spins, with the learned potential OrbMol-v2, 2 runs (3 to 5 atoms): 20 to 31 s each on 4 vCPUs (AMD EPYC).", "ωB97X-D3(BJ) relaxations of a cation, with its vibrations, and its single points in four functionals and with spin–orbit coupling, in PySCF, 4 runs (2 to 5 atoms): 26 to 911 s each on 4 vCPUs (AMD EPYC).", "ωB97X-D3(BJ) relaxations of an anion, with its vibrations, and its single points in four functionals and with spin–orbit coupling, in PySCF, 2 runs (3 to 5 atoms): 658 to 1,850 s each on 4 vCPUs (AMD EPYC).", "CCSD(T) in a quadruple-zeta basis, in PySCF, 4 runs (3 atoms): 118 to 410 s each on 8 vCPUs (AMD EPYC, Intel Xeon).", "CCSD(T) in a quadruple-zeta basis, in PySCF, 4 runs (2 atoms): 7 to 13 s each on 4 vCPUs (AMD EPYC).", "ωB97X-D3(BJ) relaxations of an anion, in PySCF, 2 runs (2 atoms): 14 s each on 4 vCPUs (AMD EPYC).", "ωB97X-D3(BJ) relaxations of a neutral species, with its vibrations, and its single points in four functionals and with spin–orbit coupling, in PySCF (3 atoms): 781 s on 4 vCPUs (AMD EPYC)."]}